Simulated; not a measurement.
{"formula": "RbLiHg2F8", "space_group": "P-1", "property": "band gap", "method": {"name": "HSE06, without phonons or spin–orbit coupling, but for the values that name the coupling", "program": "dft", "known_error": "We have no test on such magnets, and in our tests on 44 magnetic insulators of 3d metals HSE06 missed the measured gap by 0.7 eV on average."}, "notes": ["HSE06's band edges were sought on its k-mesh, at points where the ground state's bands lie at or near their edges, and where its own levels pointed to a narrower gap. So a place that symmetry doesn't fix is usually taken from those bands, and is only rough.", "That is with the moments along c, and is only an estimate, since a magnet's band edges may be other states in the two methods.", "Coordinates of k are in the reciprocal axes of the conventional cell.", "The remaining notes are on the crystal's structure and ground state.", "r²SCAN can choose the wrong magnetic order, or give one to a crystal that really has none."], "caution": "The crystal's structure or ground state is in some doubt; see the notes after the results.", "values": {"band_gap_eV": 2.22, "gap_type": "indirect", "valence_top_at": "zone-boundary point k = (0.5, −0.5, 0)", "conduction_bottom_at": "near k = (0.18, 0.29, −0.23)", "least_direct_gap_eV": 2.36, "least_direct_gap_at": "zone-boundary point k = (0, 0.5, 0.5)", "band_gap_with_spin_orbit_eV": 2.19, "sizes_of_the_largest_moments_within_atomic_spheres_μB": {"Hg": 0.35, "F": 0.18}}, "structure": {"cell": {"a": 3.719, "b": 4.811, "c": 10.993, "alpha": 90.15, "beta": 86.01, "gamma": 95.83}, "sites": [["Rb", "1a", 0, 0, 0], ["Li", "1b", 0, 0, 0.5], ["Hg", "2i", 0.5103, 0.497, 0.2975], ["F", "2i", 0.0435, 0.2655, 0.3703], ["F", "2i", 0.0281, 0.2809, 0.7817], ["F", "2i", 0.5088, 0.7803, 0.437], ["F", "2i", 0.4942, 0.7421, 0.8569]], "relaxed_in": "r²SCAN", "starting_structure": "a calculated one from the Alexandria database"}, "ground_state": {"method": "r²SCAN", "program": "dft", "energy_above_hull_meV_per_atom": 41, "band_gap_eV": 0.93, "band_gap_with_spin_orbit_eV": 0.9, "magnetic_order": "antiferromagnetic"}, "notes_on_the_results": {"notes": ["The gap with spin–orbit coupling is HSE06's, less the 0.03 eV that the coupling takes from the gap in r²SCAN on this structure.", "The remaining notes are on the crystal's structure and ground state.", "The crystal's relaxation moved far from the starting structure."]}, "run_times": {"this_property": ["HSE06 single point with band energies (12 atoms, 36 k-points, bands at 7 k-points, spin-polarised): 55 s on 16 vCPUs (Intel Xeon)."]}}